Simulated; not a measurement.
{"formula": "Sr2Co5B4", "space_group": "Fmmm", "property": "plasma frequency and Fermi velocity", "method": {"name": "r²SCAN", "program": "The DFT code and BoltzTraP2 26.3.1", "known_error": "In our tests on 28 metals, its plasma frequencies missed the measured ones by 13% in the median and were mostly too high, most of all in the magnets Fe and FeSn, at 1.7 and 2.6 times the measured."}, "notes": ["BoltzTraP2 interpolated the bands from 313 irreducible k-points. The sums over the Fermi surface are at 300 K, without spin–orbit coupling. The plasma frequency is Drude's, unscreened. All electrons are taken to have one mean free path λ, which isn't calculated. Correlations that make electrons heavier are left out.", "These are the figures of the magnetic order that is given, and can change much with that order.", "The remaining notes are on the crystal's structure and ground state.", "r²SCAN puts the magnetic metals Cr, Fe and Co too low in energy beside many of their compounds, so one that has been made can seem unstable, most of all where that element is among its competing phases."], "caution": "The crystal's structure or ground state is in some doubt; see the notes after the results.", "values": {"plasma_frequency_eV": 2.54, "rms_fermi_velocity_1e5_m_per_s": 2.59, "resistivity_times_mean_free_path_1e-16_ohm_m2": 22.3, "lowest_plasma_frequency_eV": 2.29, "highest_plasma_frequency_eV": 2.94, "resistivity_times_mean_free_path_along_best_axis_1e-16_ohm_m2": 16.8, "resistivity_times_mean_free_path_along_worst_axis_1e-16_ohm_m2": 27.1, "spin_polarisation_of_current_percent": -8}, "structure": {"cell": {"a": 5.18, "b": 9.679, "c": 10.495}, "sites": [["Sr", "8i", 0, 0, 0.3541], ["Co", "4a", 0, 0, 0], ["Co", "8e", 0.25, 0.25, 0], ["Co", "8f", 0.25, 0.25, 0.25], ["B", "16m", 0, 0.1674, 0.1258]], "relaxed_in": "r²SCAN", "starting_structure": "a calculated one from the Alexandria database"}, "ground_state": {"method": "r²SCAN", "program": "dft", "energy_above_hull_meV_per_atom": 112, "magnetic_order": "ferrimagnetic", "kind_of_order_is_decided_in_this_method": false}, "notes_on_the_results": {"notes": ["The plasma frequency is 2.94 eV along a, 2.35 along c and 2.29 along b, with a root mean square of 2.54.", "The resistivity times λ is 16.8 × 10⁻¹⁶ Ω m² along a, 26.2 along b and 27.1 along c, with a harmonic mean of 22.3.", "The mean plasma frequency is 1.72 eV for the majority spin and 1.87 eV for the minority spin, which add in squares. In these sums the two spins have 0.16 and 0.28 states per eV and atom, with root-mean-square velocities of 2.91 and 2.39 × 10⁵ m/s. With one relaxation time, the current's spin polarisation is 8%, in favour of the minority spin.", "The remaining notes are on the crystal's structure and ground state.", "The magnetic order is undecided, since the lowest states are too close to rank with confidence. DFT often gives a metal weak moments that the real one lacks, so this one's may not be real."]}, "run_times": {"this_property": ["r²SCAN single point with band energies, 3 runs (11 atoms, 768 k-points, spin-polarised): from 21 s (bands at 115 k-points) to 31 s (bands at 320 k-points) on 16 vCPUs (AMD EPYC), summing to 80 s.", "BoltzTraP2, band interpolation and Boltzmann transport, 2 runs (11 atoms, 14 bands): 8 s (115 irreducible k-points) and 8 s (313 irreducible k-points) on 4 vCPUs (Intel Xeon).", "Together these used 22 vCPU-minutes."]}}